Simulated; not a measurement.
{"material": "amorphous SiO₂/largely crystalline HfO₂ with an oxide layer of 75% Ag and 25% Mg", "family": "dipole layers between amorphous silica and largely crystalline hafnia", "design": {"dopant": "Mg", "codopant": "Ag", "share": 75}, "added_cations_1e14_per_cm2": {"Ag": 5.44, "Mg": 1.81}, "method": "Learned potentials made this structure. NEP89 quenched the two films, and PET-MAD relaxed them, and then, with every mass set to 25 u, melted the middle of the stack at 5000 K, held it at 3200 K for 4.5 ps, cooled it to 1400 K in 9 ps and then to 100 K, and relaxed it. r²SCAN at 500 eV (PAW, Γ point, dipole correction) then relaxed it for up to 12 steps, towards 0.12 eV/Å. Atoms tagged 0 stayed where the potentials put them, and those tagged 2 moved as one body. The undoped stacks' and crystalline oxides' values were calculated beforehand in the DFT code, with the same PAW files. A threshold shift is the vacuum step of a blank, which is the same stack with a layer of HfO₂, less this stack's.", "check_against_measurements": "This method missed its check: for six elements, differences between mean shifts were 0.32 V off, where 0.25 was allowed and predicting no change gives 0.44. That supports a large change's direction, and not its size. The other quantities are unchecked. No measured shift was compared for Ag.", "limits": "There is no silicon channel, gate metal or fixed charge, and the layer was put at the interface by hand. The potentials have no explicit long-range electrostatics. PET-MAD's energies favour large dipoles more than r²SCAN's do, so it probably exaggerates differences between layers. The slab's free faces can set its gap. The melt's height is fixed by an assumed volume for each oxide, which the added thickness mostly repeats.", "note": "This is one small glass. Its step scatters from glass to glass by 0.6 to 1.2 V, depending on the layer, so only the mean of many is a prediction. A state's shares are as the DFT code divides it among the atoms, and another division would give other shares.", "zero_of_the_shifts": "The blank only adds HfO₂ to HfO₂, which should shift nothing, yet its vacuum step lies 0.26 ± 0.05 V from that of the stack with no layer, for an unknown cause. So the zero of these shifts is unsure by about that much, and those from the blank were mostly more negative than the measured ones.", "threshold_shift_of_all_cells_V": {"mean": -0.831, "standard_error": 0.078, "cells": 123, "mean_from_the_stack_with_no_layer": -0.569}, "r2SCAN": {"vacuum_step_hafnia_less_silica_eV": -0.329, "slab_gap_eV": 1.335, "highest_filled_state_shares": {"O": 0.43, "Si": 0.0, "Hf": 0.04, "Ag": 0.53, "Mg": 0.0}, "lowest_empty_state_shares": {"O": 0.36, "Si": 0.02, "Hf": 0.03, "Ag": 0.57, "Mg": 0.01}, "threshold_shift_V": -1.041, "largest_force_left_eV_per_angstrom": 0.1, "dopants": {"Ag": {"effective_coordination_number": 3.3, "oxygen_bond_angstrom": 2.318, "share_of_its_oxygens_on_Si": 0.29, "share_of_its_oxygens_on_Hf": 0.81}, "Mg": {"effective_coordination_number": 3.4, "oxygen_bond_angstrom": 1.961, "share_of_its_oxygens_on_Si": 0.43, "share_of_its_oxygens_on_Hf": 0.71}}, "Si_O_Si_bridges": 42, "oxygens_on_one_Si": 12, "O_O_bonds": 0}, "structure_from_the_learned_potentials": {"cell_angstrom": [10.5, 10.5, 28.0], "elements": "O O Si O O O O Si Si O O Si O O O Si O O Si Si Si O O Si O O O Si O O Si Si O O O O O Si Si O O O Si Si O O Si O O Si O O O O O O O O O Si O Si Si O O O O Si Si O O Si Hf O O O Hf Hf O O O Hf O Hf O Hf Hf O O Hf Hf O O O O Hf O O O O Hf Hf O Hf Hf O O O O O O O O O Hf Hf Hf Hf O O O O O Hf O O Hf O O O O Hf O O O Hf Hf O O O Hf O O O Ag Ag O Ag Ag O O Mg Ag Mg O Ag O", "tags": "1000101110101100011011011111001100111011010100010001010111100101000010001122121211112122222221222112121221121122111212221221111111121222112212211111111111111", "positions_angstrom": [[9.978, 3.58, 12.531], [0.514, 7.755, 7.826], [7.578, 5.099, 5.864], [5.448, 2.96, 7.218], [1.5, 6.185, 11.935], [6.96, 9.418, 5.647], [8.077, 9.824, 12.825], [9.607, 2.007, 12.51], [2.73, 0.482, 9.309], [1.35, 4.02, 5.28], [6.28, 7.36, 16.878], [0.034, 3.964, 6.264], [1.292, 1.137, 9.653], [4.89, 8.873, 12.249], [3.249, 5.728, 5.51], [6.077, 6.374, 8.118], [7.47, 6.648, 5.29], [9.766, 6.67, 9.52], [10.303, 0.511, 9.84], [3.808, 7.034, 6.274], [5.239, 4.897, 10.488], [7.956, 1.882, 12.834], [5.039, 7.69, 5.446], [7.135, 0.542, 12.314], [3.891, 5.489, 11.17], [7.975, 8.88, 9.516], [6.874, 0.459, 10.711], [8.725, 8.37, 13.165], [6.71, 7.757, 7.551], [0.316, 5.029, 7.456], [6.741, 9.96, 9.393], [4.214, 9.037, 10.78], [4.504, 6.445, 7.648], [2.979, 3.756, 7.351], [9.634, 1.363, 11.019], [3.41, 10.448, 10.676], [10.478, 1.07, 13.492], [4.164, 3.02, 8.175], [2.772, 5.37, 15.451], [10.36, 9.392, 10.163], [4.05, 3.232, 5.027], [1.878, 5.938, 9.339], [5.555, 2.891, 5.612], [9.285, 8.137, 10.154], [9.461, 0.794, 8.458], [3.743, 1.508, 8.584], [9.966, 0.881, 6.929], [5.372, 9.108, 9.634], [0.534, 10.145, 6.616], [2.902, 4.169, 5.76], [2.411, 9.718, 8.356], [6.07, 6.075, 9.692], [6.595, 4.036, 5.1], [8.947, 7.648, 11.702], [0.008, 2.388, 6.652], [5.768, 0.578, 13.206], [7.666, 7.624, 14.137], [6.281, 4.332, 11.579], [3.158, 7.863, 10.524], [0.559, 6.25, 8.467], [9.084, 4.483, 5.699], [4.809, 9.793, 13.597], [1.488, 8.949, 7.27], [4.666, 3.774, 9.492], [8.576, 0.774, 6.119], [6.12, 1.372, 5.437], [6.996, 5.216, 7.4], [7.029, 0.372, 6.373], [2.559, 6.379, 10.785], [2.605, 8.134, 6.384], [6.599, 0.377, 7.998], [6.583, 7.89, 5.927], [0.61, 3.652, 16.246], [8.902, 7.624, 16.702], [6.444, 5.5, 22.964], [1.525, 0.252, 21.158], [3.689, 3.773, 18.757], [2.636, 8.999, 21.44], [6.762, 10.248, 17.306], [9.302, 3.75, 20.96], [2.164, 6.893, 15.319], [9.237, 5.903, 17.859], [3.301, 9.998, 14.105], [0.042, 0.665, 15.435], [4.002, 2.002, 22.929], [2.292, 7.271, 18.732], [0.049, 0.248, 22.546], [4.055, 0.253, 20.964], [9.25, 2.002, 22.92], [2.639, 2.002, 21.449], [7.886, 5.499, 21.437], [9.249, 5.504, 22.916], [6.445, 8.995, 22.965], [5.254, 2.555, 18.959], [1.193, 2.0, 22.973], [5.3, 0.246, 22.55], [4.052, 3.749, 20.965], [1.464, 1.727, 16.467], [2.266, 9.194, 19.289], [6.771, 3.747, 21.158], [5.788, 5.494, 16.51], [5.299, 7.247, 22.543], [1.86, 4.335, 14.566], [5.3, 3.748, 22.55], [7.888, 1.999, 21.442], [3.582, 10.491, 17.174], [10.343, 4.136, 18.037], [1.522, 3.75, 21.159], [2.474, 2.133, 19.205], [5.4, 9.077, 14.964], [9.299, 7.248, 20.953], [6.772, 0.248, 21.155], [2.678, 5.422, 19.402], [9.656, 2.498, 15.608], [3.369, 9.042, 15.937], [0.047, 3.75, 22.548], [7.269, 8.783, 16.011], [2.636, 5.501, 21.443], [1.191, 5.502, 22.967], [9.303, 0.253, 20.958], [4.35, 5.473, 15.049], [4.05, 7.247, 20.959], [6.444, 1.996, 22.969], [8.479, 0.109, 18.359], [5.266, 5.087, 18.361], [7.946, 5.255, 19.282], [1.912, 0.475, 18.213], [6.042, 3.38, 16.55], [10.434, 0.851, 18.448], [10.263, 5.55, 15.76], [10.093, 8.464, 14.043], [0.047, 7.249, 22.54], [3.625, 7.576, 17.366], [1.518, 7.25, 21.148], [4.002, 8.998, 22.915], [7.886, 8.998, 21.435], [6.848, 3.577, 18.439], [8.025, 9.04, 19.347], [6.77, 7.249, 21.148], [1.194, 8.996, 22.965], [0.241, 7.616, 15.765], [9.251, 9.0, 22.91], [4.0, 5.502, 22.92], [7.768, 5.037, 16.794], [5.467, 4.776, 13.42], [5.764, 7.871, 19.073], [0.585, 7.015, 17.846], [5.216, 0.169, 18.914], [7.181, 2.694, 14.876], [2.683, 4.544, 16.899], [1.292, 9.425, 16.212], [10.07, 2.713, 19.323], [8.419, 5.111, 11.616], [0.941, 4.736, 12.934], [8.087, 2.058, 19.134], [8.192, 5.374, 14.482], [9.01, 10.207, 16.275]]}, "structure_after_r2SCAN": {"cell_angstrom": [10.5, 10.5, 28.0], "elements": "O O Si O O O O Si Si O O Si O O O Si O O Si Si Si O O Si O O O Si O O Si Si O O O O O Si Si O O O Si Si O O Si O O Si O O O O O O O O O Si O Si Si O O O O Si Si O O Si Hf O O O Hf Hf O O O Hf O Hf O Hf Hf O O Hf Hf O O O O Hf O O O O Hf Hf O Hf Hf O O O O O O O O O Hf Hf Hf Hf O O O O O Hf O O Hf O O O O Hf O O O Hf Hf O O O Hf O O O Ag Ag O Ag Ag O O Mg Ag Mg O Ag O", "tags": "1000101110101100011011011111001100111011010100010001010111100101000010001122121211112122222221222112121221121122111212221221111111121222112212211111111111111", "positions_angstrom": [[9.898, 3.704, 12.368], [0.514, 7.755, 7.826], [7.578, 5.099, 5.864], [5.448, 2.96, 7.218], [1.445, 6.363, 11.856], [6.96, 9.418, 5.647], [8.036, 9.973, 12.694], [9.526, 2.136, 12.423], [2.722, 0.49, 9.302], [1.35, 4.02, 5.28], [6.171, 7.636, 16.833], [0.034, 3.964, 6.264], [1.287, 1.143, 9.649], [4.862, 8.896, 12.22], [3.249, 5.728, 5.51], [6.077, 6.374, 8.118], [7.47, 6.648, 5.29], [9.764, 6.693, 9.512], [10.296, 0.524, 9.842], [3.808, 7.034, 6.274], [5.186, 4.914, 10.492], [7.88, 2.023, 12.733], [5.039, 7.69, 5.446], [7.07, 0.679, 12.225], [3.839, 5.523, 11.159], [7.982, 8.924, 9.476], [6.83, 0.557, 10.626], [8.594, 8.5, 13.075], [6.71, 7.757, 7.551], [0.316, 5.029, 7.456], [6.739, 9.987, 9.382], [4.218, 9.058, 10.743], [4.504, 6.445, 7.648], [2.979, 3.756, 7.351], [9.606, 1.412, 10.974], [3.418, 10.469, 10.661], [10.388, 1.266, 13.465], [4.164, 3.02, 8.175], [2.613, 5.65, 15.308], [10.348, 9.408, 10.179], [4.05, 3.232, 5.027], [1.889, 5.936, 9.304], [5.555, 2.891, 5.612], [9.266, 8.158, 10.139], [9.461, 0.794, 8.458], [3.743, 1.508, 8.584], [9.966, 0.881, 6.929], [5.388, 9.112, 9.617], [0.534, 10.145, 6.616], [2.902, 4.169, 5.76], [2.411, 9.718, 8.356], [6.052, 6.072, 9.694], [6.595, 4.036, 5.1], [8.822, 7.685, 11.66], [0.008, 2.388, 6.652], [5.683, 0.688, 13.077], [7.489, 7.854, 14.055], [6.184, 4.312, 11.593], [3.181, 7.889, 10.421], [0.559, 6.25, 8.467], [9.084, 4.483, 5.699], [4.716, 9.918, 13.487], [1.488, 8.949, 7.27], [4.629, 3.794, 9.486], [8.576, 0.774, 6.119], [6.12, 1.372, 5.437], [6.996, 5.216, 7.4], [7.029, 0.372, 6.373], [2.545, 6.44, 10.738], [2.605, 8.134, 6.384], [6.599, 0.377, 7.998], [6.583, 7.89, 5.927], [0.456, 3.94, 16.137], [8.748, 7.862, 16.588], [6.197, 5.722, 22.791], [1.278, 0.474, 20.985], [3.497, 3.993, 18.622], [2.389, 9.221, 21.267], [6.613, 10.567, 17.134], [9.055, 3.973, 20.786], [1.995, 7.17, 15.192], [9.056, 6.169, 17.769], [3.194, 10.16, 13.921], [-0.125, 0.949, 15.412], [3.755, 2.224, 22.755], [2.168, 7.485, 18.576], [-0.197, 0.471, 22.372], [3.808, 0.475, 20.791], [9.004, 2.224, 22.746], [2.392, 2.224, 21.276], [7.639, 5.722, 21.263], [9.002, 5.727, 22.742], [6.198, 9.217, 22.792], [5.071, 2.789, 18.764], [0.946, 2.222, 22.799], [5.054, 0.469, 22.376], [3.806, 3.971, 20.792], [1.328, 2.03, 16.357], [2.084, 9.412, 19.115], [6.524, 3.97, 20.984], [5.55, 5.832, 16.437], [5.052, 7.469, 22.369], [1.701, 4.606, 14.441], [5.053, 3.97, 22.377], [7.641, 2.221, 21.269], [3.395, 10.73, 17.002], [10.177, 4.402, 17.918], [1.275, 3.972, 20.986], [2.276, 2.36, 19.054], [5.251, 9.267, 14.897], [9.053, 7.471, 20.78], [6.525, 0.471, 20.982], [2.459, 5.634, 19.24], [9.481, 2.778, 15.521], [3.182, 9.267, 15.779], [-0.2, 3.972, 22.375], [7.123, 9.035, 15.908], [2.389, 5.724, 21.269], [0.945, 5.725, 22.793], [9.057, 0.476, 20.784], [4.186, 5.791, 14.904], [3.803, 7.47, 20.785], [6.198, 2.218, 22.795], [8.29, 0.344, 18.238], [5.072, 5.325, 18.266], [7.747, 5.49, 19.14], [1.745, 0.694, 18.071], [5.804, 3.706, 16.358], [10.254, 1.08, 18.221], [10.088, 5.803, 15.649], [9.977, 8.577, 13.901], [-0.2, 7.472, 22.367], [3.506, 7.79, 17.197], [1.272, 7.472, 20.975], [3.755, 9.22, 22.742], [7.639, 9.221, 21.261], [6.656, 3.836, 18.253], [7.798, 9.249, 19.168], [6.523, 7.471, 20.974], [0.947, 9.219, 22.792], [0.073, 7.87, 15.681], [9.004, 9.223, 22.737], [3.753, 5.725, 22.747], [7.555, 5.314, 16.698], [5.397, 4.826, 13.451], [5.486, 8.171, 18.956], [0.434, 7.256, 17.74], [5.017, 0.432, 18.728], [7.138, 2.941, 14.843], [2.529, 4.828, 16.754], [1.122, 9.691, 16.098], [9.866, 2.96, 19.169], [8.255, 5.169, 11.667], [0.787, 4.923, 12.802], [7.894, 2.306, 18.95], [8.032, 5.632, 14.457], [8.851, 10.404, 16.136]]}, "run_times": ["melt and quench of 2 cells with the learned potential PET-MAD, 64 runs (157 atoms): 2,581 to 6,597 s each on 4 vCPUs (AMD EPYC, Intel Xeon).", "r²SCAN relaxation, 125 runs (157 atoms): 120 to 1,118 s each on 16 vCPUs (AMD EPYC, Intel Xeon).", "HSE06 single point, 4 runs (157 atoms): 373 to 488 s each on 16 vCPUs (AMD EPYC)."]}